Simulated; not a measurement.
{"formula": "K2CaCeF8", "space_group": "I-4m2", "property": "orbital make-up of the electronic states", "method": {"name": "r²SCAN, with Löwdin's projections of the states", "program": "our DFT code", "known_error": "In our tests on 61 crystals, our DFT code and VASP agreed within 0.05 eV on a centre and 1 point on a share nine times in ten, but another choice of orbitals often changes a share by 10 to 60% of itself, and typically moves a centre by 0.1 eV, or by 0.3 for an early metal's d and 0.7 for a metal's p."}, "notes": ["Our DFT code projects the states on free atoms' orbitals, made orthogonal by Löwdin's method, and our own script averages over energy, so counts and shares are approximate.", "A shell's centre is the mean energy of the middle 80% of its filled states, over all its element's atoms, and its marks are the means around their 10% and 90% points. Its count includes its share of the bonds, so a formally empty shell has one too.", "What a shell has below the lowest energy that is counted, as in the 2s bands of N, O and F, is left out, so its count can be short.", "Energies are from the valence-band top, and states are counted down to −12 eV, or −17 for K 3p. A shell may have gaps between its marks, so its centre is a mean and needn't be a level. Weight in a distant band can pull a mark far out, and the centre too.", "The shares of the highest filled and the lowest empty state are means over any states that are degenerate with them. Those within 0.3 eV can differ, since a flatter band nearby can outweigh that state.", "The rest of the states lies in shells that aren't named, such as most elements' outer s, or in no orbital, as between the atoms. Most metals' empty p shells aren't projected on, so their neighbours' counts and shares take in part of that weight.", "The empty d shell of Ca is projected on for the shares, and not for the counts.", "The d shells of Ca and Ce are wide enough to take in part of the neighbours' states, so their weight in the filled states can be too high.", "These states are calculated without spin–orbit coupling, which would split Ce 4f.", "The remaining notes are on the crystal's structure and ground state.", "The gap of a halide in r²SCAN is typically 25 to 35% too narrow, by our tests."], "values": {"filled_shells": {"K 3p": {"electrons_per_atom": 6.0, "centre_eV": -8.72, "lower_mark_eV": -8.8, "upper_mark_eV": -8.6}, "Ce 5d": {"electrons_per_atom": 1.1, "centre_eV": -2.21, "lower_mark_eV": -2.4, "upper_mark_eV": -1.7}, "Ce 4f": {"electrons_per_atom": 0.8, "centre_eV": -1.11, "lower_mark_eV": -1.8, "upper_mark_eV": -0.4}, "F 2p": {"electrons_per_atom": 5.6, "centre_eV": -1.15, "lower_mark_eV": -2.3, "upper_mark_eV": -0.3}}, "shares_within_0.3_eV_of_the_valence_band_top_percent": {"F 2p": 98, "Ce 4f": 1, "the rest": 1}, "shares_within_0.3_eV_of_the_conduction_band_bottom_percent": {"Ce 4f": 95, "F 2p": 4, "the rest": 1}, "shares_of_the_highest_filled_state_percent": {"F 2p": 100}, "shares_of_the_lowest_empty_state_percent": {"Ce 4f": 95, "F 2p": 4, "the rest": 1}}, "structure": {"cell": {"a": 5.831, "c": 10.962}, "sites": [["K", "2a", 0, 0, 0], ["K", "2c", 0, 0.5, 0.25], ["Ca", "2b", 0, 0, 0.5], ["Ce", "2d", 0, 0.5, 0.75], ["F", "16j", 0.2115, 0.2611, 0.6288]], "relaxed_in": "r²SCAN", "starting_structure": "a calculated one from the Alexandria database"}, "ground_state": {"method": "r²SCAN", "program": "our DFT code", "energy_above_hull_meV_per_atom": 28, "magnetic_order": "none"}, "notes_on_the_results": {"notes": ["The highest energy at which K 3p holds most of the states is −8.61 eV, and the next band begins 6.00 eV above that."]}, "run_times": {"this_property": ["Our DFT code, r²SCAN single point with density of states, 2 runs (12 atoms, 5×5×5 k-mesh, 11×11×11 k-mesh for the density of states): 20 to 37 s each on 16 vCPUs (Intel Xeon).", "Of these, the runs added for the analysis of the shells (methods run: r²SCAN) used 9.9 vCPU-minutes.", "Of these, the runs added for the analysis of the band edges (methods run: r²SCAN) used 5.3 vCPU-minutes.", "A calculation may also rest on runs that weren't added for it."]}}